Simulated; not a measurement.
{"formula": "Cu2InAlSe2S2", "space_group": "C2", "property": "Seebeck coefficient against doping and temperature", "of": {"carriers": "holes"}, "method": {"name": "Boltzmann equation at a constant relaxation time, on r²SCAN's bands with spin–orbit coupling", "program": "The DFT code and BoltzTraP2 26.3.1", "known_error": "In our tests on 18 doped crystals with gaps under 1 eV in r²SCAN, it missed 76 measured coefficients by 24 μV/K in the median, and nine in ten by under 100."}, "notes": ["BoltzTraP2 interpolated the bands from 469 k-points that symmetry leaves distinct, and misses further points near the edges by about 1 meV.", "Each mass is that of one parabolic band with as many holes and the same conductivity or Seebeck coefficient. Those are of the holes alone, and count the undoped crystal's own among them.", "The values without an axis are for grains of all orientations side by side. In so low a symmetry the axes are the conductivity's principal ones, which are found anew at each doping and temperature.", "While one sign of carrier conducts, the coefficient depends on how the relaxation time changes with energy, and not on its length. The second set of values has scattering in proportion to the density of states, which in doped crystals missed measurements by more, nearly always falling short, and sometimes had the wrong sign.", "Doping only moves the Fermi level in the static crystal's bands, which is crude at 10²¹ per cm³. Phonon drag and polarons are left out, and whether the crystal can be so doped or so heated isn't calculated.", "The remaining notes are on the crystal's structure and ground state.", "r²SCAN puts Cu's and Ag's filled d levels too high, so such a compound's gap is typically 0.6 to 1.1 eV too narrow, and can close."], "caution": "Some of these results are doubtful; see the notes after them.", "values": {"net_doping_per_cm3": [1e+18, 1e+19, 1e+20, 1e+21], "seebeck_coefficient_microvolt_per_K": {"300 K": [635, 438, 248, 101], "600 K": [742, 544, 348, 167], "900 K": [323, 588, 398, 207]}, "seebeck_coefficient_with_scattering_by_density_of_states_microvolt_per_K": {"300 K": [545, 350, 171, 44], "600 K": [616, 460, 267, 97], "900 K": [-562, 91, 321, 144]}, "seebeck_coefficient_by_axis_microvolt_per_K": {"best conducting": {"300 K": [630, 433, 242, 98], "600 K": [738, 540, 344, 165], "900 K": [316, 586, 395, 210]}, "second": {"300 K": [630, 433, 244, 95], "600 K": [736, 538, 343, 168], "900 K": [366, 588, 399, 204]}, "third": {"300 K": [649, 452, 263, 112], "600 K": [753, 556, 359, 170], "900 K": [285, 590, 401, 206]}}, "conductivity_over_relaxation_time_1e18_per_ohm_m_s": {"300 K": [0.021, 0.21, 2.1, 19], "600 K": [0.018, 0.18, 1.8, 16], "900 K": [0.023, 0.15, 1.5, 13]}, "conductivity_over_relaxation_time_by_axis_1e18_per_ohm_m_s": {"best conducting": {"300 K": [0.024, 0.24, 2.4, 20], "600 K": [0.019, 0.19, 1.9, 17], "900 K": [0.024, 0.16, 1.5, 14]}, "second": {"300 K": [0.024, 0.24, 2.3, 20], "600 K": [0.019, 0.19, 1.9, 17], "900 K": [0.023, 0.16, 1.5, 14]}, "third": {"300 K": [0.016, 0.16, 1.6, 17], "600 K": [0.016, 0.16, 1.5, 15], "900 K": [0.021, 0.13, 1.3, 12]}}, "undoped_seebeck_coefficient_microvolt_per_K": {"600 K": -580, "900 K": -387}, "undoped_seebeck_coefficient_with_scattering_by_density_of_states_microvolt_per_K": {"600 K": -730, "900 K": -463}, "undoped_seebeck_coefficient_by_axis_microvolt_per_K": {"best conducting": {"600 K": -590, "900 K": -393}, "second": {"600 K": -600, "900 K": -401}, "third": {"600 K": -547, "900 K": -366}}, "undoped_conductivity_over_relaxation_time_1e18_per_ohm_m_s": {"600 K": 0.00095, "900 K": 0.036}, "undoped_conductivity_over_relaxation_time_by_axis_1e18_per_ohm_m_s": {"best conducting": {"600 K": 0.001, "900 K": 0.038}, "second": {"600 K": 0.00094, "900 K": 0.035}, "third": {"600 K": 0.00089, "900 K": 0.033}}, "undoped_carriers_of_each_sign_per_cm3": {"600 K": 5700000000000000.0, "900 K": 2.4e+17}, "fermi_level_below_the_valence_band_top_eV": {"300 K": [-0.12, -0.06, 0.01, 0.11], "600 K": [-0.31, -0.19, -0.06, 0.08], "900 K": [-0.52, -0.35, -0.16, 0.03]}, "conductivity_mass_in_electron_masses": {"300 K": [1.3, 1.3, 1.3, 1.5], "600 K": [1.6, 1.6, 1.6, 1.7], "900 K": [1.9, 1.9, 1.9, 2.1]}, "seebeck_mass_in_electron_masses": {"300 K": [3.0, 3.0, 3.1, 3.6], "600 K": [3.4, 3.4, 3.5, 3.6], "900 K": [3.4, 3.4, 3.4, 3.4]}, "highest_power_factor_over_relaxation_time_1e10_W_per_m_K2_s": {"300 K": 19, "600 K": 45, "900 K": 58}, "doping_at_that_power_factor_per_cm3": {"300 K": 9e+20, "600 K": 1e+21, "900 K": 1e+21}, "seebeck_coefficient_at_that_power_factor_microvolt_per_K": {"300 K": 108, "600 K": 167, "900 K": 207}, "gap_of_these_bands_eV": 0.92}, "structure": {"cell": {"a": 7.822, "b": 11.091, "c": 5.544, "beta": 134.79}, "sites": [["Cu", "2a", 0, 0, 0], ["Cu", "2b", 0, 0.7211, 0.5], ["In", "2a", 0, 0.4868, 0], ["Al", "2b", 0, 0.2294, 0.5], ["Se", "4c", 0.2315, 0.8518, 0.9993], ["S", "4c", 0.2331, 0.1162, 0.4779]], "relaxed_in": "r²SCAN", "starting_structure": "a calculated one from the Open Quantum Materials Database"}, "ground_state": {"method": "r²SCAN", "program": "dft", "energy_above_hull_meV_per_atom": 45, "magnetic_order": "none"}, "notes_on_the_results": {"notes": ["The undoped crystal's own electrons and holes change the coefficient by 10 μV/K or more up to 10¹⁸ per cm³ at 900 K, and the second set's often at heavier doping and lower temperature too. Those values hang on the gap, and on giving electrons and holes the same relaxation time. r²SCAN usually makes a gap too narrow. HSE06 gives these bands a gap of 1.71 eV.", "The bands have a gap of 0.92 eV, against a gap of 0.93 eV without spin–orbit coupling.", "Within 0.3 eV of their top, the valence bands have maxima at Γ (one valley), at Γ (one valley, 0.02 eV lower), at Γ (one valley, 0.10 eV lower) and at the zone-boundary point k = (0, 0, 0.5) (one valley, with one spin, 0.16 eV lower). Here k is in the reciprocal axes of the conventional cell. Valleys with a barrier of under 15 meV between them count as one. Where the coupling parts the spins, a valley that is named for a point may lie beside it.", "The undoped values hang on the gap, and the coefficient above all on the assumption that electrons and holes have the same relaxation time. At 600 K they hold only for a perfect crystal, since a real one's defects can outnumber so few carriers. At 600 K the coefficient can be tens of μV/K off, since the sums count no state over 18 kT from the Fermi level. At 300 K the gap is too wide for the sums to give them.", "The highest power factor is sought among the dopings of 10¹⁷ to 10²¹ per cm³ that give the coefficient the carriers' own sign, and leave the Fermi level within 0.5 eV of the gap. At 600 and 900 K it is still rising at one of those limits."]}, "run_times": {"this_property": ["r²SCAN+SOC single point with band energies, 4 runs (8 atoms, 128 k-points): from 34 s (bands at 5 k-points) to 87 s (bands at 221 k-points) on 16 vCPUs (Intel Xeon), summing to 4.2 min.", "BoltzTraP2, band interpolation and Boltzmann transport (8 atoms, 14 bands, 469 irreducible k-points): 27 s on 4 vCPUs (AMD EPYC).", "BoltzTraP2, band interpolation and search for valleys (8 atoms, 14 bands, 469 irreducible k-points): 22 s on 4 vCPUs (AMD EPYC).", "Together these used 71 vCPU-minutes."]}}